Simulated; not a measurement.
{"formula": "Mg3ZrRh2", "space_group": "Amm2", "property": "Bader charges", "method": {"name": "r²SCAN, with Bader's analysis of the density", "program": "our DFT code", "known_error": "In our tests on over 100 crystals, our DFT code's and VASP's mean charges of an element differed by 0.01 e in the median, and by about 0.3 e at most, in perchlorates, where our DFT code's match a calculation with all the electrons."}, "notes": ["Sites are numbered by element in the order of the structure's list, and are given only where an element's atoms differ by 0.05 e or more.", "A Bader charge is not an oxidation state: in a salt it's usually smaller, and in an alloy it also counts how the atoms share the space.", "Our own script averages the atoms' charges, and gives any maximum of the density on a bond between two like atoms of a non-metal or metalloid to those atoms.", "Electrons between the atoms, as in an electride, count as an atom's unless the density has a maximum there."], "structure": {"cell": {"a": 4.434, "b": 4.473, "c": 10.87}, "sites": [["Mg", "2a", 0, 0, 0], ["Mg", "2a", 0, 0, 0.2835], ["Mg", "2b", 0.5, 0, 0.4906], ["Zr", "2b", 0.5, 0, 0.776], ["Rh", "2a", 0, 0, 0.64], ["Rh", "2b", 0.5, 0, 0.1398]], "relaxed_in": "r²SCAN", "starting_structure": "a calculated one from the Open Quantum Materials Database"}, "values": {"mean_charges_e": {"Mg": 1.42, "Zr": 1.01, "Rh": -2.63}, "charges_of_unlike_sites_e": {"Rh1": -2.43, "Rh2": -2.83}, "mean_basin_volumes_Å3": {"Mg": 7.3, "Zr": 19.6, "Rh": 33.2}}, "ground_state": {"method": "r²SCAN", "program": "our DFT code", "energy_above_hull_meV_per_atom": 100, "magnetic_order": "none"}, "run_times": {"this_property": ["Our DFT code, r²SCAN single point with Bader charges (6 atoms, 864 k-points): 33 s on 4 vCPUs (Intel Xeon)."]}}